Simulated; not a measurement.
{"formula": "Li2CoCrO4", "space_group": "P2/m", "property": "magnetocrystalline anisotropy and orbital moments", "method": {"name": "r²SCAN with spin–orbit coupling, in the projected form, by second variation, without the spins' canting", "program": "dft", "known_error": "On insulators with first-row d³ or high-spin d⁵ ions in our tests, it missed the measured anisotropy by up to 0.35 meV per magnetic atom. On eight of those in the DFT code, second variation missed by up to 0.13 meV, which was half of that crystal's measured value, and gave the wrong sign for one with a tiny anisotropy. r²SCAN has no unique form for spins that can tilt. On 60 random magnets with small cells, in the DFT code but with older PAW data and coarser k-meshes, the spin–orbit part in its multicollinear form, which we trust less, differed from the projected form's by a median of 21%, and had the other sign for 6."}, "notes": ["These values belong to the calculated collinear order, which may well not be the real one, and another order would have others.", "Spin–orbit coupling is added to the collinear state by second variation. In r²SCAN the spin moments within atomic spheres are Cr ±2.35 μB. This calculation leaves out the U, so its moments and gap differ from the ground state's. Without spin–orbit coupling, and on a rough k-mesh, the gap is about 1.7 eV.", "The anisotropy is for 0 K, and includes the dipolar energy. We haven't tested the orbital moments against measurements.", "The remaining notes are on the crystal's structure and ground state.", "In our tests on oxides, the gap in r²SCAN with a U missed measured ones by 0.5 eV on average, and was about as often too wide as too narrow.", "r²SCAN+U can choose the wrong magnetic order, or give one to a crystal that really has none."], "values": {"anisotropy_constant_MJ_per_m3": 0.056, "anisotropy_energy_meV_per_magnetic_atom": 0.023, "easy_axis": "[0.08 0 1]", "hard_axis": "b", "direction_is_clear_of_the_known_error": false, "orbital_moments_μB": {"spins along [0.08 0 1]": {"Cr": -0.022}, "spins along [401]": {"Cr": -0.02}}}, "structure": {"cell": {"a": 4.949, "b": 2.85, "c": 5.021, "beta": 109.24}, "sites": [["Li", "1a", 0, 0, 0], ["Li", "1e", 0.5, 0.5, 0], ["Co", "1f", 0, 0.5, 0.5], ["Cr", "1g", 0.5, 0, 0.5], ["O", "2m", 0.234, 0, 0.721], ["O", "2n", 0.2509, 0.5, 0.2734]], "relaxed_in": "r²SCAN+U (U = 2.3 eV on Co and 1 eV on Cr)", "starting_structure": "a calculated one from the Alexandria database"}, "ground_state": {"method": "r²SCAN+U", "program": "dft", "energy_above_hull_meV_per_atom": 11, "magnetic_order": "antiferromagnetic"}, "notes_on_the_results": {"notes": ["In the calculated order, spins are opposed in all of the Cr–Cr pairs at 2.85 Å. The real crystal's pattern can be another.", "The easiest direction comes out as [0.08 0 1]. Spins along [401] cost 0.0234 meV per magnetic atom more, and along b, the hardest, 0.2069. The barrier between the first two is K = 0.056 MJ/m³. K is less than semilocal functionals usually miss by in an insulator, so which direction is easier isn't settled.", "In meV per magnetic atom, the energy along [401] less that along [0.08 0 1] is made of +0.0207 from spin–orbit coupling in second variation and +0.0027 from the dipolar fields between the atoms (without a sample's shape). Half the change in each element's spin–orbit energy is Li +0.0000, Co −0.0177, Cr +0.0370, O +0.0022. That splits what two elements cause together equally between them, and would add up to the first part if second order were exact.", "Orbital moments are means over a site's atoms, projected on orthogonalised (Löwdin) atomic orbitals, in second variation, and positive where parallel to the atom's spin.", "The dipolar part is summed over the spin density of the run without spin–orbit coupling. It leaves out each atom's field on itself, taking an atom to be all the points that lie nearest to it. With touching spheres as the atoms, it would be +0.0069 meV per magnetic atom, in place of +0.0027.", "In its projected form, r²SCAN sees the spin density only along the direction that is being tested, so a tilt of the spins away from that direction has no exchange field. Symmetry lets the spins cant when they lie along some of these directions. The projected form leaves out the energy of that canting, which can exceed the whole anisotropy, and reverse its sign. Second variation in the multicollinear form, which includes canting but can also give an ion a false anisotropy, above all one of spin ½, doesn't hold here, since the spins respond too strongly in it.", "The finest k-mesh has 512 points, with a smearing of 0.05 eV. The directions are compared by their free energies at that smearing. The PAW data and the cutoff, of 594 eV, are the defaults of the DFT code."]}, "run_times": {"this_property": ["r²SCAN single point (16 atoms, 64 k-points, spin-polarised): 39 s on 4 vCPUs (Intel Xeon).", "NumPy and SciPy, dipolar sum over the spin density: 8 s on 4 vCPUs (Intel Xeon).", "r²SCAN single point with force-theorem magnetic anisotropy, continued from the converged state, 3 runs (16 atoms, 64 k-points, spin-polarised): from 48 s to 3.2 min (512-point k-mesh for the non-self-consistent bands) on 4 vCPUs (Intel Xeon), summing to 6.5 min.", "Together these used 29 vCPU-minutes."]}}